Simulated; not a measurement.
{"formula": "CaCu2Si2", "space_group": "I4/mmm", "property": "optical response and colour of a metal", "method": {"name": "r²SCAN", "program": "dft", "known_error": "In our tests on 21 metals, its reflectance near 633 nm missed the measured one by 4 percentage points in the median, but by 19 to 28 in copper, TiN and AuAl₂, and in an earlier test by 38 in VN."}, "notes": ["The spectrum is that of independent particles, without local fields or spin–orbit coupling. The free electrons' damping isn't calculated, but taken as 0.1 eV. The transitions between bands are smeared by 0.1 eV, and their lifetimes, which would smooth peaks and dips, are left out.", "A reflectance is a flat surface's at normal incidence, and the colour is that of its mirror reflection in daylight. They and ε are means over polarisations. The film is free-standing and has that mean ε, and the sunlight is AM1.5G. The sphere is far smaller than the wavelength, and a value for a range is a mean over photon energy. The dip is the lowest clear local minimum from 390 to 750 nm, and its place is only rough.", "r²SCAN puts the filled d bands of Cu too high, so any transitions from them begin too low, in a true metal by some tenths of an eV.", "The lowest plasmon is taken as the first energy at which ε₁ rises through zero with an ε₂ under 2, or under 5 if that zero is sharp. The strongest peak of energy loss can lie far higher. Over 8 eV ε₁ often grazes zero, so the plasmon can be many eV wide, and another zero could have counted. Its energy hasn't been tested against measurement."], "values": {"unscreened_plasma_energy_of_free_electrons_eV": 5.95, "least_unscreened_plasma_energy_over_polarisations_eV": 5.59, "polarisation_of_plasmon_and_onset": "along c", "lowest_plasmon_eV": 15.1, "interband_onset_eV": null, "reflectance_percent": {"450 nm": 38, "550 nm": 33, "633 nm": 44, "650 nm": 46}, "permittivity_at_633_nm": {"ε1": -1.6, "ε2": 7.5}, "dip_in_reflectance": {"wavelength_nm": 570, "reflectance_percent": 31}, "interband_ε2": {"0.5 eV": 20, "0.75 eV": 24, "1 eV": 16, "1.25 eV": 12, "1.5 eV": 9.5, "2 eV": 6.7, "3 eV": 11, "5 eV": 7.0}, "plasmonic_quality_−ε1/ε2_at_633_nm": 0.22, "colour_CIELAB": {"L*": 66, "a*": 4, "b*": -4, "C*": 6}, "sunlight_absorbed_by_an_opaque_piece_percent": 43, "daylight_through_a_10_nm_film_percent": 47, "width_of_hyperbolic_range_eV": 0.0, "absorption_of_a_small_sphere_in_water_um2_per_um3": {"400 to 700 nm": 20, "700 to 1350 nm": 9.0}, "mean_interband_ε2_from_800_to_2500_nm": 17}, "structure": {"cell": {"a": 4.044, "c": 9.818}, "sites": [["Ca", "2a", 0, 0, 0], ["Cu", "4d", 0, 0.5, 0.25], ["Si", "4e", 0, 0, 0.3793]], "relaxed_in": "r²SCAN", "starting_structure": "a measured one from the Crystallography Open Database"}, "ground_state": {"method": "r²SCAN", "program": "dft", "energy_above_hull_meV_per_atom": 0, "magnetic_order": "none"}, "notes_on_the_results": {"notes": ["The free electrons' plasma energy is 5.95 eV (5.6 across c and 6.6 along c). The plasmon is given for light polarised along c, where the crystal conducts best. That polarisation's ε₁ first rises through zero at 2.18 eV, but with an ε₂ of 7.4 that is too damped to count as a plasmon. The lowest zero that is sharp, or has little loss, is the plasmon at 15.10 eV.", "Up to 8 eV, the mean ε₂ of the transitions between bands has local peaks of 25 at 0.7 eV and 14 at 3.8 eV. For light polarised along c, the ε₂ of the transitions between bands is already over 1 at 0.3 eV, the lowest energy that is looked at, so no onset is given. A clear window, in which it stays under 1 just above the plasmon, is looked for only where the plasmon lies under 5 eV.", "At 633 nm, by axis, ε is −0.20 + 7.6i across c and −4.5 + 7.3i along c. Depending on the polarisation, it reflects 38% across c and 54% along c, a contrast of 16 points.", "Between 0.5 and 5 eV, a small sphere of it in water absorbs with its most prominent peak at 2.00 eV, where its cross-section for each volume is 26 μm² per μm³ and ε is −3.8 + 7.0i for the polarisation that absorbs most. By 5 eV that cross-section has risen further, to 77. The sphere's plasmon needs ε₁ near −3.5 and a small ε₂.", "From 1.98 eV to 2.17 eV, ε₁ is negative for one polarisation and positive for another. But to count as hyperbolic it has to be larger in size than ε₂ in both, and no such range is 0.05 eV wide. Within that stretch it comes nearest at 2.08 eV, where ε is 1.9 + 6.4i across c and −2.0 + 6.8i along c."]}, "run_times": {"this_property": ["r²SCAN single point with independent-particle optics (5 atoms, 864 k-points, 30 empty bands): 2.0 min on 4 vCPUs (AMD EPYC)."]}}